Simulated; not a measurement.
{"property": "XPS core-level shifts at a defect", "host": "wurtzite AlN", "formula": "AlN", "space_group": "P6_3mc", "defect": "Si on a site of Al", "symbol": "Si_Al(+1)", "charge": 1, "series": ["Core-level shifts of the host's atoms around a guest on a site of Al in wurtzite AlN"], "method": "Every value is calculated by DFT, and not measured, in the plane-wave PAW program VASP 6.6.1. The cell has 160 sites, on a lattice from r²SCAN in our DFT code, with one mean-value k-point, a cutoff of 410 eV and the PAW files Al_GW, N and Si_GW. The start is the lowest state of this charge in an earlier search of many sites, shapes and spins, in r²SCAN and HSE06. Its relaxation is in the meta-GGA r²SCAN, as a closed shell. That state's bonds, charges and core levels are used to choose at most three atoms, within 5.5 Å of the defect. On that structure, r²SCAN, the screened hybrid HSE06 and the GGA PBEsol give each one's binding energy as the difference of two total energies (ΔSCF), without and with a whole core hole. Its electron leaves the cell, the valence electrons relax, and the atoms and the other core electrons are held. The hole has no spin, and there is no spin–orbit coupling. Such an energy holds a constant of the PAW file, so only its shift is given, from a reference in the same supercell. Our own code aligns each cell with the perfect one by its far atoms' core levels, and takes out the potential of a charged defect's images, as Kumagai and Oba's point charges (Phys. Rev. B 89, 195205) in the crystal's calculated static permittivity. Bader charges are from critic2, with the smooth valence density summed in the whole density's basins, so they can differ from all-electron ones. The warm-ups start from neutral atoms' density, which in a charged cell draws a harmless warning from VASP's mixer (BRMIX).", "definitions": "A positive shift is to a higher binding energy. It's that between two peaks of one sample, with one Fermi level, in the limit of few defects. A defect that moves the Fermi level also moves all the peaks together, which isn't counted. A charged defect's own potential is counted, with no screening by free carriers or by a nearby defect of the other sign. The initial-state part is from the Kohn–Sham core level in the ground state, and the screening part is the rest, which is negative where the electrons screen the hole better than at the reference. The final state is the one that an SCF with a closed shell reached, and there are no satellites, widths or intensities. Few atoms lie beside a dilute defect, so a shift doesn't show that its peak could be seen. A small v is a vacancy.", "lab_check": "This method missed its lab check, whose mark was a mean miss of 25%. On 36 shifts of a host's atom with one or two known bonds changed, r²SCAN's mean miss was 0.63 eV, or 56% of the measured shifts' mean size (59% in HSE06 and 52% in PBEsol). Of the 34 that were measured at 0.3 eV or more, it gave 33 the right sign and 1 almost no shift, but it gave the smaller shift of Si–H in silicon the wrong sign. All are lines of O, C, Si, Ge or As, so no metal's line was checked, and none was measured at a lone defect in a bulk crystal. They are of the same bond at a surface, at an interface or in a film, where its strain, screening and charge differ. Our shift was too large in 13 of the 14 where our defect was charged (mostly O–H), and too small in 15 of the 22 where it was neutral. On 6 shifts between two forms of a guest, mostly in heavily doped or implanted samples, r²SCAN's mean miss was 2.55 eV (89%), with every sign right. Most of that miss is from two shifts in SiO₂ between forms of opposite charge, which it made about 2.5 times too large.", "known_error": "In our tests in r²SCAN, a cell about twice as large moved 35 shifts at 16 charged defects by a mean 0.02 eV (1.5% of their mean size) and at most 0.08, and 12 shifts at 6 neutral ones by a mean 0.04 eV (6%) and at most 0.15, at a deep defect in silicon. A cutoff of 600 eV with harder PAW files for the light elements moved 20 shifts by a mean 0.01 eV (0.7%). Like atoms' core levels in the perfect cells differ by up to 0.04 eV, and mostly by under 0.01, so a shift of under 0.1 eV means little. Searching 61 defects again, with three times the random moves, found a lower state at 7 of their 183 stable charges (4%).", "notes": ["Si's own line isn't given, as this defect is the reference for Si's other forms in this crystal.", "In our tests on a few gas molecules, the frozen core of this PAW file for Al put two Al 2p shifts a mean 0.15 eV (12%) off all-electron ΔSCF's in PySCF."], "lines": [{"line": "N 1s", "atom": "N4", "which": "the N whose bonds the defect changes most, or one of several such, which is on or near a site of its own, 1.8 Å from the nearest part of the defect", "neighbours_in_r²SCAN": "1 Si at 1.78 Å and 3 Al at 1.94 to 1.95 Å", "Bader_charge_in_r²SCAN_e": -2.38, "against": "the line of N in the perfect crystal", "shift_eV": {"r²SCAN": 1.24, "HSE06": 1.24, "PBEsol": 1.19}, "agreement_between_methods": "The three methods agree on the sign. They span 0.05 eV, or 4% of their mean size.", "parts_in_r²SCAN_eV": {"initial_state": 1.27, "screening": -0.03}, "alignment_and_images_included_in_r²SCAN_eV": 0.42, "reference_sites_in_r²SCAN": [{"neighbours": "4 Al at 1.89 to 1.90 Å", "Bader_charge_e": -2.4}]}, {"line": "Al 2p", "atom": "Al17", "which": "of the Al at and around the defect, the one with the largest initial-state shift, which is on or near a site of its own, 3.1 Å from the nearest part of the defect", "neighbours_in_r²SCAN": "4 N at 1.87 to 1.95 Å", "Bader_charge_in_r²SCAN_e": 2.4, "against": "the line of Al in the perfect crystal", "shift_eV": {"r²SCAN": 0.64, "HSE06": 0.64, "PBEsol": 0.62}, "agreement_between_methods": "The three methods agree on the sign. They span 0.02 eV, or 3% of their mean size.", "parts_in_r²SCAN_eV": {"initial_state": 0.64, "screening": 0.0}, "alignment_and_images_included_in_r²SCAN_eV": 0.4, "reference_sites_in_r²SCAN": [{"neighbours": "4 N at 1.89 to 1.90 Å", "Bader_charge_e": 2.4}]}], "structure_in_r²SCAN": {"shape": "One Si lies on a 4-fold site of Al, with 4 N at 1.78 Å.", "largest_force_eV_per_Å": 0.02, "triplet_above_the_closed_shell_at_this_structure_and_k_point_eV": 5.66, "nearest_and_most_shifted_atoms": {"columns": "atom, x, y and z (Å from the defect's middle), Bader charge (e), and initial-state shift (eV; Al 2p and N 1s) from its own site in the perfect crystal, or for one of the defect's own atoms from its reference", "rows": ["Si1 0.000 0.000 0.000 +3.02 –", "N2 0.000 -1.683 -0.567 -2.38 +1.27", "N3 1.459 0.842 -0.567 -2.38 +1.27", "N4 -1.459 0.841 -0.567 -2.38 +1.27", "N5 0.000 0.001 1.781 -2.38 +1.21", "Al6 0.000 -1.808 2.475 +2.40 +0.61", "Al7 1.567 0.905 2.476 +2.40 +0.61", "Al8 -1.567 0.904 2.476 +2.40 +0.61", "Al9 1.541 0.890 -2.519 +2.40 +0.60", "Al10 0.000 -1.779 -2.519 +2.40 +0.60", "Al11 -1.541 0.890 -2.519 +2.40 +0.60", "N12 0.000 0.001 -3.103 -2.39 +0.42", "Al13 1.569 -2.682 0.000 +2.40 +0.63", "Al14 -1.539 2.700 0.000 +2.40 +0.63", "Al15 1.539 2.700 0.000 +2.40 +0.63", "Al16 -1.569 -2.683 0.000 +2.40 +0.63", "Al17 3.110 -0.016 -0.001 +2.40 +0.64", "Al18 -3.110 -0.017 -0.001 +2.40 +0.64"]}, "primitive_cell_Å": ["3.1071 0.0000 0.0000", "-1.5536 2.6908 0.0000", "0.0000 0.0000 4.9789"], "supercell_matrix": [[-4, 0, 0], [1, -2, 2], [2, 5, 0]], "nearest_image_Å": 12.4}, "run_times": ["r²SCAN relaxation in VASP, with core levels and a triplet's single point (160 atoms): 323 s on 16 vCPUs (AMD EPYC).", "r²SCAN relaxation of the perfect cell in VASP, with core levels (160 atoms): 205 s on 16 vCPUs (AMD EPYC).", "r²SCAN single point in VASP, and its Bader charges in critic2, 2 runs (160 atoms): 228 to 245 s each on 16 vCPUs (AMD EPYC, Intel Xeon).", "r²SCAN single points without a core hole and with each, in VASP, from a semilocal warm-up, 3 runs (160 atoms): 252 to 647 s each on 16 vCPUs (AMD EPYC).", "HSE06 single point without a core hole, in VASP, from a semilocal warm-up, 2 runs (160 atoms): 424 to 627 s each on 16 vCPUs (AMD EPYC, Intel Xeon).", "HSE06 single point with a core hole, in VASP, from a semilocal warm-up, 4 runs (160 atoms): 369 to 483 s each on 16 vCPUs (AMD EPYC).", "PBEsol single points without a core hole and with each, in VASP, from a semilocal warm-up, 3 runs (160 atoms): 89 to 154 s each on 16 vCPUs (AMD EPYC, Intel Xeon).", "PBEsol single point without a core hole, in VASP, from a semilocal warm-up (160 atoms): 59 s on 16 vCPUs (Intel Xeon)."]}